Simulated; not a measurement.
{"material": "amorphous SiO₂/largely crystalline HfO₂ with an oxide layer of 75% Nb and 25% Sc", "family": "dipole layers between amorphous silica and largely crystalline hafnia", "design": {"dopant": "Sc", "codopant": "Nb", "share": 75}, "added_cations_1e14_per_cm2": {"Nb": 5.44, "Sc": 1.81}, "method": "Learned potentials made this structure. NEP89 quenched the two films, and PET-MAD relaxed them, and then, with every mass set to 25 u, melted the middle of the stack at 5000 K, held it at 3200 K for 4.5 ps, cooled it to 1400 K in 9 ps and then to 100 K, and relaxed it. r²SCAN at 500 eV (PAW, Γ point, dipole correction) then relaxed it for up to 12 steps, towards 0.12 eV/Å. Atoms tagged 0 stayed where the potentials put them, and those tagged 2 moved as one body. The undoped stacks' and crystalline oxides' values were calculated beforehand in the DFT code, with the same PAW files. A threshold shift is the vacuum step of a blank, which is the same stack with a layer of HfO₂, less this stack's.", "check_against_measurements": "This method missed its check: for six elements, differences between mean shifts were 0.32 V off, where 0.25 was allowed and predicting no change gives 0.44. That supports a large change's direction, and not its size. The other quantities are unchecked. No measured shift was compared for Nb. Measured with Sc alone, in other stacks: −0.05 V for a whole film of its oxide, with fixed charge taken out (Adachi et al., ECS Transactions 11(4), 157, 2007).", "limits": "There is no silicon channel, gate metal or fixed charge, and the layer was put at the interface by hand. The potentials have no explicit long-range electrostatics. PET-MAD's energies favour large dipoles more than r²SCAN's do, so it probably exaggerates differences between layers. The slab's free faces can set its gap. The melt's height is fixed by an assumed volume for each oxide, which the added thickness mostly repeats.", "note": "This is one small glass. Its step scatters from glass to glass by 0.6 to 1.2 V, depending on the layer, so only the mean of many is a prediction. A state's shares are as the DFT code divides it among the atoms, and another division would give other shares.", "zero_of_the_shifts": "The blank only adds HfO₂ to HfO₂, which should shift nothing, yet its vacuum step lies 0.26 ± 0.05 V from that of the stack with no layer, for an unknown cause. So the zero of these shifts is unsure by about that much, and those from the blank were mostly more negative than the measured ones. This layer's mean shift is negative from the blank and positive from the stack with no layer, so the calculation doesn't show which way it moves a threshold.", "threshold_shift_of_all_cells_V": {"mean": -0.205, "standard_error": 0.066, "cells": 126, "mean_from_the_stack_with_no_layer": 0.056}, "r2SCAN": {"vacuum_step_hafnia_less_silica_eV": -1.472, "slab_gap_eV": 3.149, "highest_filled_state_shares": {"Si": 0.0, "O": 0.95, "Hf": 0.05, "Sc": 0.0, "Nb": 0.0}, "lowest_empty_state_shares": {"Si": 0.01, "O": 0.31, "Hf": 0.02, "Sc": 0.0, "Nb": 0.66}, "threshold_shift_V": -0.008, "largest_force_left_eV_per_angstrom": 0.086, "dopants": {"Nb": {"effective_coordination_number": 4.72, "oxygen_bond_angstrom": 1.921, "share_of_its_oxygens_on_Si": 0.35, "share_of_its_oxygens_on_Hf": 0.39}, "Sc": {"effective_coordination_number": 5.7, "oxygen_bond_angstrom": 2.119, "share_of_its_oxygens_on_Si": 0.18, "share_of_its_oxygens_on_Hf": 0.91}}, "Si_O_Si_bridges": 42, "oxygens_on_one_Si": 12, "O_O_bonds": 0}, "structure_from_the_learned_potentials": {"cell_angstrom": [10.5, 10.5, 29.0], "elements": "Si O Si O O O O O O Si O O Si O O O Si O O O Si O O O Si O O O O O Si O Si Si Si Si Si Si O O O O O Si Si O O O Si O O Si O Si Si O O Si O Si O O O O Si O O O O O Si O O Hf O O O O O O O O Hf Hf O Hf O O Hf O O O O O O O O O Hf Hf Hf Hf Hf Hf Hf O Hf O O O O O Hf Hf Hf Hf O O O Hf O O O Hf O O O Hf O O O O O Hf Hf O O O O Hf O Hf O O O O O O O O O O O O O Sc O O Nb O O Sc O O Nb Nb O Nb Nb Nb", "tags": "00101001100001000111111100000101000011100011011011010110011001000110111021122122111211212121211222121211122111121121221122221122221212211212122111111111111111111111111111", "positions_angstrom": [[4.132, 8.754, 5.702], [2.688, 8.373, 5.001], [7.739, 10.286, 12.736], [7.721, 10.191, 6.064], [6.241, 10.362, 13.386], [3.812, 10.216, 6.31], [1.936, 1.716, 5.821], [4.173, 2.531, 10.066], [3.912, 9.105, 11.964], [5.612, 3.394, 6.414], [0.353, 2.418, 7.911], [10.269, 0.332, 6.417], [8.254, 7.881, 8.238], [9.298, 2.792, 10.106], [8.756, 3.938, 7.673], [3.432, 5.638, 8.121], [9.342, 2.672, 8.504], [4.742, 10.381, 9.673], [2.514, 0.204, 10.397], [8.024, 3.678, 12.247], [3.598, 9.423, 10.41], [5.524, 4.838, 10.139], [4.4, 2.54, 13.461], [1.733, 6.157, 10.015], [0.407, 1.832, 6.372], [3.043, 1.366, 8.09], [9.001, 9.326, 8.221], [4.945, 4.82, 5.991], [0.233, 7.231, 5.322], [7.927, 8.978, 11.809], [9.237, 6.753, 5.761], [3.261, 8.164, 9.466], [8.638, 3.799, 6.046], [2.546, 6.866, 8.746], [3.883, 5.871, 6.566], [1.753, 7.31, 5.848], [2.391, 5.959, 11.51], [2.61, 3.89, 15.817], [6.73, 2.504, 10.261], [9.83, 2.774, 5.545], [2.514, 5.866, 5.67], [5.71, 3.415, 8.019], [3.209, 4.611, 14.492], [8.07, 2.503, 11.143], [7.04, 8.724, 5.845], [1.145, 3.242, 15.751], [5.466, 10.376, 18.281], [8.46, 1.379, 8.026], [5.52, 3.325, 9.607], [8.167, 1.072, 11.868], [4.424, 7.41, 6.591], [7.872, 7.444, 11.32], [5.634, 8.903, 5.04], [5.293, 5.784, 11.411], [3.872, 4.049, 13.119], [9.16, 6.843, 7.384], [8.917, 5.226, 5.333], [3.615, 1.101, 9.557], [8.201, 7.351, 9.742], [3.354, 1.25, 6.522], [6.888, 8.104, 7.366], [0.147, 4.534, 13.095], [7.098, 3.296, 5.749], [4.581, 2.198, 6.01], [8.854, 0.055, 7.176], [0.388, 6.823, 18.302], [0.945, 9.077, 14.125], [1.863, 7.658, 7.468], [6.341, 6.972, 11.426], [3.889, 6.546, 11.361], [1.704, 7.6, 14.113], [8.114, 7.74, 5.098], [9.023, 1.628, 23.945], [6.677, 1.54, 18.407], [10.378, 5.027, 20.014], [6.214, 1.626, 23.995], [9.024, 5.131, 23.943], [2.972, 7.414, 18.109], [1.284, 3.377, 22.184], [3.779, 8.627, 23.946], [7.975, 10.33, 18.334], [10.097, 4.971, 16.912], [4.736, 9.006, 13.695], [10.318, 10.375, 23.572], [8.757, 8.328, 15.784], [4.239, 3.364, 19.898], [3.774, 1.633, 23.941], [5.155, 5.198, 20.068], [7.651, 1.628, 22.472], [5.254, 1.625, 19.986], [3.815, 6.876, 21.986], [2.728, 4.409, 11.99], [9.029, 8.629, 23.946], [2.708, 5.15, 16.863], [0.451, 8.671, 16.668], [3.771, 5.131, 23.947], [6.213, 5.126, 23.996], [3.808, 3.384, 21.986], [6.558, 5.259, 18.562], [5.068, 6.878, 23.572], [6.62, 8.738, 18.569], [2.402, 5.129, 22.47], [9.301, 3.24, 19.844], [9.34, 6.867, 19.838], [3.982, 7.015, 19.891], [6.534, 3.378, 22.183], [10.32, 6.878, 23.568], [0.237, 0.026, 18.472], [7.888, 1.683, 20.219], [7.87, 5.051, 20.127], [10.467, 1.634, 20.341], [9.06, 3.376, 21.989], [1.383, 4.918, 18.609], [1.504, 1.526, 18.935], [7.65, 5.128, 22.472], [4.1, 10.373, 19.868], [9.063, 10.376, 21.988], [0.964, 5.128, 23.993], [2.587, 5.336, 20.202], [9.319, 10.343, 19.868], [0.963, 1.627, 23.999], [6.22, 8.629, 23.998], [6.537, 10.377, 22.18], [5.063, 3.378, 23.57], [2.67, 8.646, 20.359], [3.635, 2.628, 16.099], [6.539, 6.879, 22.185], [5.071, 10.376, 23.57], [1.287, 10.378, 22.184], [3.813, 10.374, 21.989], [7.896, 8.515, 20.255], [9.063, 6.879, 21.986], [8.829, 3.456, 14.951], [2.406, 8.629, 22.472], [2.4, 1.628, 22.473], [2.771, 1.562, 20.459], [2.742, 3.255, 18.601], [1.29, 6.88, 22.178], [8.821, 10.186, 13.947], [10.314, 3.376, 23.572], [10.396, 8.579, 20.046], [7.655, 8.628, 22.473], [0.97, 8.626, 23.995], [2.739, 10.472, 18.397], [5.234, 8.663, 20.114], [8.137, 6.86, 18.059], [5.757, 3.446, 18.345], [1.689, 6.907, 12.641], [4.07, 10.411, 14.978], [8.762, 6.471, 12.245], [6.049, 7.494, 13.983], [0.324, 3.118, 18.337], [6.165, 8.452, 16.497], [6.263, 1.608, 16.22], [3.246, 7.729, 14.727], [4.004, 6.769, 16.606], [0.806, 6.647, 15.101], [8.603, 6.035, 15.066], [10.071, 9.784, 15.31], [8.402, 2.879, 17.88], [10.106, 1.026, 15.993], [1.403, 8.798, 18.612], [5.408, 6.916, 18.358], [5.237, 4.864, 12.756], [10.01, 6.845, 16.476], [6.989, 7.112, 15.505], [5.995, 5.724, 16.298], [9.008, 4.875, 13.367], [9.786, 3.009, 16.395], [4.826, 1.576, 15.115]]}, "structure_after_r2SCAN": {"cell_angstrom": [10.5, 10.5, 29.0], "elements": "Si O Si O O O O O O Si O O Si O O O Si O O O Si O O O Si O O O O O Si O Si Si Si Si Si Si O O O O O Si Si O O O Si O O Si O Si Si O O Si O Si O O O O Si O O O O O Si O O Hf O O O O O O O O Hf Hf O Hf O O Hf O O O O O O O O O Hf Hf Hf Hf Hf Hf Hf O Hf O O O O O Hf Hf Hf Hf O O O Hf O O O Hf O O O Hf O O O O O Hf Hf O O O O Hf O Hf O O O O O O O O O O O O O Sc O O Nb O O Sc O O Nb Nb O Nb Nb Nb", "tags": "00101001100001000111111100000101000011100011011011010110011001000110111021122122111211212121211222121211122111121121221122221122221212211212122111111111111111111111111111", "positions_angstrom": [[4.132, 8.754, 5.702], [2.688, 8.373, 5.001], [7.68, 10.303, 12.708], [7.721, 10.191, 6.064], [6.188, 10.388, 13.382], [3.812, 10.216, 6.31], [1.936, 1.716, 5.821], [4.168, 2.522, 10.068], [3.927, 9.077, 11.94], [5.612, 3.394, 6.414], [0.353, 2.418, 7.911], [10.269, 0.332, 6.417], [8.254, 7.881, 8.238], [9.302, 2.787, 10.106], [8.756, 3.938, 7.673], [3.432, 5.638, 8.121], [9.342, 2.672, 8.504], [4.743, 10.377, 9.659], [2.521, 0.197, 10.397], [7.97, 3.729, 12.17], [3.602, 9.421, 10.396], [5.53, 4.817, 10.132], [4.363, 2.504, 13.344], [1.696, 6.151, 9.974], [0.407, 1.832, 6.372], [3.043, 1.366, 8.09], [9.001, 9.326, 8.221], [4.945, 4.82, 5.991], [0.233, 7.231, 5.322], [7.827, 9.009, 11.758], [9.237, 6.753, 5.761], [3.258, 8.164, 9.458], [8.638, 3.799, 6.046], [2.546, 6.866, 8.746], [3.883, 5.871, 6.566], [1.753, 7.31, 5.848], [2.363, 5.93, 11.455], [2.562, 3.816, 15.746], [6.726, 2.474, 10.216], [9.83, 2.774, 5.545], [2.514, 5.866, 5.67], [5.71, 3.415, 8.019], [3.14, 4.556, 14.419], [8.048, 2.512, 11.114], [7.04, 8.724, 5.845], [1.091, 3.172, 15.708], [5.288, 10.319, 18.148], [8.46, 1.379, 8.026], [5.512, 3.31, 9.598], [8.128, 1.107, 11.885], [4.424, 7.41, 6.591], [7.839, 7.462, 11.303], [5.634, 8.903, 5.04], [5.271, 5.769, 11.39], [3.826, 4.013, 13.052], [9.16, 6.843, 7.384], [8.917, 5.226, 5.333], [3.614, 1.095, 9.554], [8.197, 7.35, 9.736], [3.354, 1.25, 6.522], [6.888, 8.104, 7.366], [0.118, 4.524, 13.023], [7.098, 3.296, 5.749], [4.581, 2.198, 6.01], [8.854, 0.055, 7.176], [0.262, 6.768, 18.205], [0.88, 9.038, 14.043], [1.863, 7.658, 7.468], [6.32, 6.95, 11.392], [3.861, 6.517, 11.304], [1.648, 7.572, 14.034], [8.114, 7.74, 5.098], [8.812, 1.55, 23.798], [6.498, 1.48, 18.277], [10.202, 4.946, 19.859], [6.003, 1.547, 23.848], [8.813, 5.052, 23.796], [2.849, 7.385, 17.968], [1.073, 3.298, 22.037], [3.568, 8.548, 23.799], [7.794, 10.263, 18.203], [10.071, 4.917, 16.801], [4.721, 8.966, 13.675], [10.107, 10.297, 23.425], [8.679, 8.3, 15.713], [4.043, 3.302, 19.75], [3.563, 1.555, 23.794], [4.979, 5.122, 19.927], [7.44, 1.549, 22.326], [5.061, 1.565, 19.85], [3.604, 6.798, 21.84], [2.695, 4.38, 11.913], [8.819, 8.55, 23.799], [2.652, 5.085, 16.787], [0.392, 8.597, 16.554], [3.56, 5.052, 23.8], [6.002, 5.048, 23.85], [3.598, 3.305, 21.84], [6.394, 5.166, 18.426], [4.857, 6.799, 23.425], [6.425, 8.686, 18.444], [2.192, 5.05, 22.324], [9.121, 3.166, 19.716], [9.166, 6.782, 19.7], [3.814, 6.935, 19.753], [6.323, 3.299, 22.036], [10.11, 6.799, 23.421], [0.051, -0.082, 18.352], [7.694, 1.619, 20.075], [7.689, 4.989, 19.999], [10.279, 1.55, 20.202], [8.849, 3.298, 21.842], [1.211, 4.817, 18.448], [1.312, 1.43, 18.791], [7.44, 5.049, 22.325], [3.914, 10.315, 19.73], [8.852, 10.297, 21.841], [0.754, 5.049, 23.847], [2.413, 5.25, 20.048], [9.132, 10.257, 19.735], [0.753, 1.548, 23.852], [6.009, 8.55, 23.851], [6.326, 10.298, 22.033], [4.853, 3.299, 23.423], [2.484, 8.567, 20.224], [3.612, 2.568, 15.974], [6.328, 6.8, 22.039], [4.86, 10.297, 23.424], [1.076, 10.299, 22.037], [3.603, 10.296, 21.842], [7.703, 8.427, 20.103], [8.853, 6.8, 21.839], [8.787, 3.43, 14.823], [2.196, 8.55, 22.325], [2.189, 1.549, 22.326], [2.569, 1.482, 20.313], [2.562, 3.154, 18.437], [1.079, 6.801, 22.031], [8.779, 10.162, 13.894], [10.103, 3.298, 23.425], [10.208, 8.498, 19.939], [7.445, 8.549, 22.326], [0.76, 8.547, 23.848], [2.566, 10.4, 18.257], [5.043, 8.6, 19.98], [8.016, 6.762, 17.888], [5.562, 3.375, 18.207], [1.651, 6.89, 12.563], [3.979, 10.37, 14.893], [8.759, 6.526, 12.236], [6.055, 7.449, 13.9], [0.141, 3.03, 18.225], [5.983, 8.383, 16.371], [6.207, 1.54, 16.105], [3.195, 7.689, 14.634], [3.907, 6.729, 16.495], [0.762, 6.597, 15.01], [8.558, 5.998, 15.005], [10.013, 9.748, 15.242], [8.237, 2.877, 17.745], [10.027, 1.0, 15.919], [1.248, 8.714, 18.523], [5.271, 6.843, 18.244], [5.183, 4.866, 12.743], [9.945, 6.807, 16.369], [6.926, 7.052, 15.455], [5.91, 5.65, 16.191], [8.987, 4.885, 13.294], [9.689, 2.958, 16.294], [4.789, 1.513, 14.977]]}, "run_times": ["melt and quench of 2 cells with the learned potential PET-MAD, 64 runs (170 atoms): 2,147 to 6,907 s each on 4 vCPUs (AMD EPYC, Intel Xeon).", "r²SCAN relaxation, 126 runs (170 atoms): 148 to 974 s each on 16 vCPUs (AMD EPYC, Intel Xeon).", "HSE06 single point, 4 runs (170 atoms): 543 to 800 s each on 16 vCPUs (AMD EPYC, Intel Xeon)."]}